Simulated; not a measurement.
{"formula": "C12H24N10O8Zn", "space_group": "P-1", "property": "relaxed structure and formation energy", "method": {"name": "r²SCAN+rVV10", "program": "dft", "known_error": "On molecular and organic crystals with hydrogen in our tests, none with a Hubbard U, it put 14 formation energies 0.1 eV per atom below their measured enthalpies, and made volumes 5% too small, on average. Its competing phases and elements may have used any of our builds. Put on one zero, their energies agreed within 0.13 meV per atom in nine of ten, but about one magnetic run in fifty ended in another state."}, "notes": ["The hull is built from a list of measured and predicted phases of these elements, in the same method. Most of those were relaxed by a learned potential and then loosely by DFT, which in a few left the potential's cell as it was.", "The formation energy leaves out zero-point energy, which matters with so much hydrogen.", "The cohesive energy is relative to free atoms, and not to free molecules.", "An organic compound can lie far above the hull and still keep, since its bonds change only over high barriers.", "The groups are judged by their atoms' distances, and leave out bonds to metals.", "A label such as C1 counts that element's sites, in the structure's order.", "The formation energy is relative to hcp Zn, graphite, O₂ molecules, N₂ molecules and H₂ molecules.", "Our list of phases has no other structure of this formula, so none was compared.", "In a crystal of molecules, the gap in r²SCAN+rVV10 was typically 35 to 45% narrower than by G₀W₀ in our tests."], "values": {"formation_energy_eV_per_atom": -0.421, "energy_above_hull_meV_per_atom": 182, "cohesive_energy_eV_per_atom": 4.44, "band_gap_eV": 3.44, "gap_is_direct": false, "least_direct_gap_eV": 3.45, "density_g_per_cm3": 1.69, "volume_Å3_per_atom": 8.98, "magnetic_order": "none", "covalent_groups_of_non_metals_per_formula_unit": {"C6H4N5": 2, "H2O": 8}, "dimensions_of_bonding": 0, "is_polar": false, "nearest_neighbours_Å": {"O–H": 0.98, "C–H": 1.08, "N–N": 1.31, "C–N": 1.33, "C–C": 1.39, "Zn–O": 2.06}, "neighbours": {"Zn": "4 O (2 at 2.06 and 2 at 2.16 Å) and 2 N at 2.16 Å [ZnO₄N₂ octahedron, angles 87 to 93°]", "C1 and C5": "1 H at 1.08 Å, 1 N at 1.33 to 1.34 Å and 1 C at 1.39 Å (N–C–C 122 to 124°)", "C2": "3 C (2 at 1.39 and 1 at 1.45 Å)", "C3": "2 N at 1.34 Å and 1 C at 1.45 Å", "C4 and C6": "1 H at 1.08 Å and 2 C at 1.39 Å (C–C–C 118 to 120°)", "O1 and O2": "2 H at 0.98 to 0.99 Å (105 to 111° apart) and 1 Zn at 2.06 to 2.16 Å", "O3 and O4": "2 H at 0.99 Å (105 to 107° apart)", "N1 and N4": "1 N at 1.33 Å and 1 C at 1.34 Å (N–N–C 105°)", "N2": "2 C at 1.33 and 1.34 Å (118° apart) and 1 Zn at 2.16 Å", "N3 and N5": "2 N at 1.31 to 1.33 Å (109 to 110° apart)", "H1": "1 O at 0.99 Å, facing 1 N at 1.72 Å (O–H···N 170°)", "H2, H4, H7 and H11": "1 C at 1.08 Å", "H3 and H10": "1 O at 0.98 to 0.99 Å, facing 1 O at 1.73 to 1.74 Å (O–H···O 173 to 174°)", "H5, H9 and H12": "1 O at 0.99 Å, facing 1 N at 1.76 to 1.80 Å (O–H···N 170 to 179°)", "H6 and H8": "1 O at 0.98 Å, facing 1 O at 1.76 to 1.82 Å (O–H···O 162 to 172°)"}, "lowest_mixture_of_other_formulas": [{"formula": "NH4CH2O2N", "space_group": "Ibam", "share_of_atoms": 0.7, "formation_energy_eV_per_atom": -0.731, "structure_is_from": "the Materials Project"}, {"formula": "C3H6N6", "space_group": "P2_1/c", "share_of_atoms": 0.136, "formation_energy_eV_per_atom": -0.23}, {"formula": "C", "share_of_atoms": 0.127}, {"formula": "ZnO", "space_group": "P6_3mc", "share_of_atoms": 0.036, "formation_energy_eV_per_atom": -1.665, "structure_is_from": "the Materials Project"}], "energy_above_that_mixture_meV_per_atom": 182}, "structure": {"cell": {"a": 7.873, "b": 8.583, "c": 8.542, "alpha": 84.44, "beta": 65.41, "gamma": 70.35}, "sites": [["Zn", "1a", 0, 0, 0], ["C", "2i", 0.0036, 0.1617, 0.2939], ["C", "2i", 0.0387, 0.7788, 0.5438], ["C", "2i", 0.0964, 0.292, 0.4743], ["C", "2i", 0.2068, 0.794, 0.406], ["C", "2i", 0.2675, 0.9242, 0.6042], ["C", "2i", 0.3228, 0.8665, 0.4382], ["O", "2i", 0.0965, 0.7554, 0.0543], ["O", "2i", 0.2959, 1.0008, 0.9336], ["O", "2i", 0.3476, 0.5122, 0.8037], ["O", "2i", 0.4174, 0.2448, 0.993], ["N", "2i", 0.0908, 0.3341, 0.6235], ["N", "2i", 0.1049, 0.9117, 0.7368], ["N", "2i", 0.2418, 0.3904, 0.5801], ["N", "2i", 0.2482, 0.3211, 0.3414], ["N", "2i", 0.3353, 0.3829, 0.4118], ["H", "2i", 0.033, 0.71, 0.1671], ["H", "2i", 0.1317, 0.1723, 0.1842], ["H", "2i", 0.1788, 0.6659, 0.964], ["H", "2i", 0.2455, 0.7504, 0.2767], ["H", "2i", 0.3035, 0.4735, 0.7262], ["H", "2i", 0.3324, 0.0951, 0.9504], ["H", "2i", 0.3536, 0.9815, 0.6353], ["H", "2i", 0.3756, 0.9046, 0.9728], ["H", "2i", 0.3504, 0.2859, 0.1157], ["H", "2i", 0.4018, 0.3433, 0.9235], ["H", "2i", 0.455, 0.8796, 0.3346], ["H", "2i", 0.4592, 0.5495, 0.7258]], "relaxed_in": "r²SCAN+rVV10", "before_relaxation": {"source": "a measured one from the Crystallography Open Database", "space_group": "P-1", "cell": {"a": 8.093, "b": 8.584, "c": 8.708, "alpha": 85.94, "beta": 65.08, "gamma": 72.37}, "sites": [["Zn", "1a", 0, 0, 0], ["C", "2i", 0.0065, 0.1594, 0.2951], ["C", "2i", 0.0356, 0.7797, 0.5457], ["C", "2i", 0.0978, 0.2907, 0.4753], ["C", "2i", 0.2023, 0.7919, 0.4131], ["C", "2i", 0.2607, 0.9227, 0.6096], ["C", "2i", 0.3151, 0.8632, 0.4468], ["O", "2i", 0.0698, 0.7583, 0.0524], ["O", "2i", 0.2917, 0.9952, 0.9378], ["O", "2i", 0.3455, 0.5166, 0.8067], ["O", "2i", 0.4202, 0.246, 0.9954], ["N", "2i", 0.091, 0.3308, 0.623], ["N", "2i", 0.0994, 0.9128, 0.7395], ["N", "2i", 0.2417, 0.3856, 0.5824], ["N", "2i", 0.2471, 0.3188, 0.3456], ["N", "2i", 0.3341, 0.3789, 0.4176], ["H", "2i", 0.0251, 0.7198, 0.1488], ["H", "2i", 0.117, 0.1696, 0.2055], ["H", "2i", 0.1521, 0.6817, 0.9786], ["H", "2i", 0.237, 0.7526, 0.3035], ["H", "2i", 0.307, 0.4789, 0.7446], ["H", "2i", 0.3182, 0.0786, 0.9562], ["H", "2i", 0.3384, 0.9713, 0.63], ["H", "2i", 0.3635, 0.9132, 0.9634], ["H", "2i", 0.3683, 0.2835, 0.0981], ["H", "2i", 0.4062, 0.3297, 0.9384], ["H", "2i", 0.4284, 0.8714, 0.3599], ["H", "2i", 0.4402, 0.548, 0.7407]]}}, "measured": ["Measured at an unlisted temperature: a = 8.093 Å, b = 8.584 Å, c = 8.708 Å, α = 85.94°, β = 65.08° and γ = 72.37° (Mu et al., Acta Crystallographica E, 2010; COD 2228462). The relaxed volume is 5.4% smaller. In the measured cell, the relaxed fractional coordinates put every atom within 0.26 Å of its measured place."], "notes_on_the_results": {"notes": ["DFT reaches this structure both by itself and after a learned potential has taken the relaxation's first steps. No distortion of lower symmetry was looked for, except any that an order of spins or orbitals brings, so the crystal may be unstable against one.", "Its volume ends 5% smaller than in the measured structure from which it began. The calculation leaves out thermal and zero-point expansion.", "The strongest bonds, judged by their lengths, form separate ZnC₁₂O₄N₁₀H₁₆ and H₂O groups, and the shortest contact between those is N–H at 1.72 Å. That joins two of one kind of part, and not parts of different kinds. Between atoms other than H it is O–N at 2.70 Å.", "No moments survive from a start with parallel spins.", "The band gap is indirect, from the zone-boundary point k = (0.5, 0, 0) to a point near k = (0.36, 0.17, 0.51). The least direct gap lies at the zone-boundary point k = (0.5, 0, 0.5). Here k is in the reciprocal axes of the conventional cell."]}, "run_times": {"relaxation_and_ground_state": ["The learned potential PET-MAD, first guess at the structure, which DFT may not use (55 atoms): 28 s on 4 vCPUs (Intel Xeon).", "r²SCAN+rVV10 single point, 2 runs (55 atoms, 3×3×3 k-mesh, spin-polarised): 15 to 28 s each on 16 vCPUs (Intel Xeon).", "r²SCAN+rVV10 relaxation, 4 runs (55 atoms): from 24 s (18 k-points, 10 steps) to 58 s (3×3×3 k-mesh, 13 steps) on 16 vCPUs (Intel Xeon), summing to 2.5 min.", "r²SCAN+rVV10 single point with band energies, 3 runs (55 atoms, 3×3×3 k-mesh): from 20 s (bands at 30 k-points) to 35 s (bands at 108 k-points) on 16 vCPUs (Intel Xeon), summing to 88 s.", "Together these used 77 vCPU-minutes."]}}